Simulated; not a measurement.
{"formula": "Zn5Ga3", "space_group": "I-4m2", "property": "optical response and colour of a metal", "method": {"name": "r²SCAN", "program": "dft", "known_error": "In our tests on 21 metals, its reflectance near 633 nm missed the measured one by 4 percentage points in the median, but by 19 to 28 in copper, TiN and AuAl₂, and in an earlier test by 38 in VN."}, "notes": ["The spectrum is that of independent particles, without local fields or spin–orbit coupling. The free electrons' damping isn't calculated, but taken as 0.1 eV. The transitions between bands are smeared by 0.1 eV, and their lifetimes, which would smooth peaks and dips, are left out.", "A reflectance is a flat surface's at normal incidence, and the colour is that of its mirror reflection in daylight. They and ε are means over polarisations. The film is free-standing and has that mean ε, and the sunlight is AM1.5G. The sphere is far smaller than the wavelength, and a value for a range is a mean over photon energy. The dip is the lowest clear local minimum from 390 to 750 nm, and its place is only rough.", "The lowest plasmon is taken as the first energy at which ε₁ rises through zero with an ε₂ under 2, or under 5 if that zero is sharp. The strongest peak of energy loss can lie far higher. Over 8 eV ε₁ often grazes zero, so the plasmon can be many eV wide, and another zero could have counted. Its energy hasn't been tested against measurement."], "values": {"unscreened_plasma_energy_of_free_electrons_eV": 10.41, "least_unscreened_plasma_energy_over_polarisations_eV": 9.75, "polarisation_of_plasmon_and_onset": "none, as they are those of the mean ε", "lowest_plasmon_eV": 13.22, "interband_onset_eV": null, "reflectance_percent": {"450 nm": 88, "550 nm": 82, "633 nm": 84, "650 nm": 85}, "permittivity_at_633_nm": {"ε1": -35, "ε2": 22}, "dip_in_reflectance": {"wavelength_nm": 570, "reflectance_percent": 82}, "interband_ε2": {"0.5 eV": 215, "0.75 eV": 72, "1 eV": 34, "1.25 eV": 22, "1.5 eV": 21, "2 eV": 21, "3 eV": 7.9, "5 eV": 1.3}, "plasmonic_quality_−ε1/ε2_at_633_nm": 1.6, "colour_CIELAB": {"L*": 93, "a*": 2, "b*": -3, "C*": 4}, "sunlight_absorbed_by_an_opaque_piece_percent": 11, "daylight_through_a_10_nm_film_percent": 10, "width_of_hyperbolic_range_eV": 0.0, "absorption_of_a_small_sphere_in_water_um2_per_um3": {"400 to 700 nm": 4.1, "700 to 1350 nm": 0.78}, "mean_interband_ε2_from_800_to_2500_nm": 55}, "structure": {"cell": {"a": 3.944, "c": 15.873}, "sites": [["Zn", "2a", 0, 0, 0], ["Zn", "4e", 0, 0, 0.2504], ["Zn", "4f", 0, 0.5, 0.1283], ["Ga", "2b", 0, 0, 0.5], ["Ga", "4f", 0, 0.5, 0.6288]], "relaxed_in": "r²SCAN", "starting_structure": "a calculated one from the Alexandria database"}, "ground_state": {"method": "r²SCAN", "program": "dft", "energy_above_hull_meV_per_atom": 83, "magnetic_order": "none"}, "notes_on_the_results": {"notes": ["The free electrons' plasma energy is 10.41 eV (10.7 across c and 9.8 along c). With the transitions between bands, the lowest plasmon lies at 13.22 eV, where the mean ε₁ rises through zero and ε₂, with the free electrons' part, is 0.47.", "The mean ε₂ of the transitions between bands is already over 1 at 0.3 eV, the lowest energy that is looked at, so no onset is given. A clear window, in which it stays under 1 just above the plasmon, is looked for only where the plasmon lies under 5 eV.", "The absorption of a small sphere of it in water has no strong, clear peak between 0.5 and 5 eV, but rises to 34 μm² per μm³ by 5 eV. The sphere's plasmon needs ε₁ near −3.5 and a small ε₂."]}, "run_times": {"this_property": ["r²SCAN single point with independent-particle optics (8 atoms, 512 k-points, 91 bands, k·p interpolation between the k-points): 65 s on 4 vCPUs (Intel Xeon)."]}}